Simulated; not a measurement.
{"defect": "a vacancy of O", "passivant": "2 La in place of Zr and Hf beside it", "place": "0.7 Å into the orthorhombic Hf₀.₅Zr₀.₅O₂ from interface 1, orthorhombic Hf₀.₅Zr₀.₅O₂(100) under amorphous SiO₂", "stack": "orthorhombic Hf₀.₅Zr₀.₅O₂(100) on amorphous SiO₂", "series": ["the passivants of one O vacancy (at O137, a vacancy of O) in a stack of orthorhombic Hf₀.₅Zr₀.₅O₂(100) on amorphous SiO₂, by the passivant", "2 La in place of Zr and Hf beside it, at the vacancy that O137 leaves in a stack of orthorhombic HfO₂(100) on amorphous SiO₂, and in stacks of the same bonding, by the share of Zr among Hf and Zr"], "model": "The clean cell has 261 atoms and is 11.3 × 11.3 Å in the plane. It repeats 13 Å of orthorhombic Hf₀.₅Zr₀.₅O₂ and 13 Å of amorphous SiO₂, with no vacuum. The periodic stack has 13 Å of orthorhombic Hf₀.₅Zr₀.₅O₂(100), at its own lattice, and 13 Å of amorphous SiO₂, with two abrupt interfaces and no hydrogen. The crystal's longest axis is normal to the interfaces, so it is polarised along them, and not across them. The glass was melted and quenched between the crystal's faces, with springs to keep the crystal whole, on the learned potential NEP89, and then annealed on the learned potential PET-MAD, while a restraint kept the layers from polarising along the normal. This one was chosen from 8 that r²SCAN relaxed, by their energies, gaps, built-in fields and odd coordinations. It was made with Hf, of which Zr then replaced half, in an ordered pattern. r²SCAN aged it by keeping whichever of 252 local disturbances lowered it, and relaxed its atoms and its period. It is one model of many possible local structures.", "method": "Plane-wave PAW DFT in our DFT code, with waves that fade out about a cutoff of 510 eV and end at 561, the one k-point (¼, ¼, ¼) and 0.01 eV of Gaussian smearing. The meta-GGA r²SCAN and the screened hybrid HSE06 each relaxed all the atoms, at a fixed lattice. The learned potential PET-MAD, which knows no charge, relaxed 34 starts of the bare defect and 56 with the passivant, and proposed their forms. Rough neutral single points, and then the relaxed states' orbitals, suggested which charges could be stable with the Fermi level between about -0.6 and 6.9 eV on HSE06's scale below. No charge past ±4 was tried, nor past ±2 in a cell that differs from the clean one only by an O atom or an added H. r²SCAN relaxed the likeliest forms, and any that were built by rule, with the charge +2, +1 or 0 when bare and 0 or −2 with the passivant. In each charge that the bare defect or the passivated one held, it also relaxed any new form among the lowest two that another learned potential found from those forms and 32 or more distortions. For the bare and the passivated defect that search had two rounds, whose starts and forms are counted together, repeats included. The second had more and other distortions, and handed up to twice as many forms to r²SCAN. HSE06 relaxed the lowest of them, and further starts. Each charge's lowest state was then solved again with a free spin and a search for lower electronic states. A charge counts only if it stays at the defect, and its periodic images are removed by this study's own solution of Komsa and Pasquarello's model for layered dielectrics. The single points are only of the charges that HSE06 holds. So small a cell can't show a shallow level. A layer's band edges are calculated apart, in the same functional on a k-mesh, and lined up by the potential at its inner atoms. They are the bulk material's, and lack a thin layer's confinement, though a monolayer's are those of the lone sheet. A crystal's have r²SCAN's shift from spin–orbit coupling, which nothing else has, and a glass's lie in the tails of its bands. No energy has vibrations or temperature.", "known_errors": "Against 10 measured activation energies of H₂'s reaction with dangling bonds and of the H's loss, with zero-point terms, HSE06 was 0.35 eV off on average (16% of their size). That missed our marks, but beat predicting no change between like cases. The others' mean misses were: HISS 0.36 eV (17%), r²SCAN 0.39 eV (18%). At the Si and Ge of a channel, its barriers counted from H₂ in the gas were on average 0.33 eV too low (21%), and its energies to free an H atom 0.48 eV too high (18%). Some of the measured barriers count from H₂ dissolved in the oxide, which could move that first error by 0.1 eV (6%) either way. Those are all in Si, SiGe, SiC or SiO₂, and no other material's, passivant's or step's energy was checked. r²SCAN's anharmonic X–H stretches were on average 2.6% from 12 measured ones, some of them on free surfaces. That failed our check, as it did no better between like cases than predicting no change. Against 10 measured levels of dangling bonds at Si and SiC under SiO₂, HSE06 was 0.58 eV off on average (28% of the gap). That failed our check, as it did no better between like cases than predicting no change. On Si its +1/0 levels were on average 0.31 eV too low (28%), and its 0/−1 levels 0.13 eV too high (12%). On SiC those of a C adatom over a second-layer C, which may not be the measured centre, were 2.01 eV too high (62%). Against 46 measured levels of main-group defects in bulk crystals, placed in the middle of such stacks' channels, HSE06 gave a value for 43, and was 0.13 eV off on average (7% of the gap). That missed our marks, but beat predicting no change between like cases. Against 24 measured levels of transition metals placed likewise, HSE06 was 0.18 eV off on average (13% of the gap). That passed our check. Against 9 measured levels in insulators, which are less surely assigned, HSE06 gave a value for 7, and was 0.54 eV off on average (8% of the insulator's calculated gap), mostly too low. That missed our marks, but beat predicting no change between like cases. Against 36 measured valence offsets at insulators, HSE06 was 0.73 eV off on average (36% of their size), mostly too low. That missed our marks, but beat predicting no change between like cases. HSE06's isotropic hyperfine couplings were a median of 22% from 9 measured ones. That missed our marks, but beat predicting no change between like cases. A 4×4 k-mesh moved r²SCAN's formation energies of seven defects by up to 0.03 eV (about 1%) in a stack on Si that is 12 Å wide, and a Si vacancy's by 0.18 eV (about 5%) in one of 11 Å. The search for forms had one round unless the method says two, and it can miss a lower one, above all in a glass. After one round, a harder search put some charge over 0.1 eV lower in r²SCAN in 18 of 70 random defects, by 0.55 eV on average (19% of those formation energies) and up to 1.3. After two, a third round did so in 8 of 50 others, by 0.47 eV on average (23% of those formation energies) and up to 1.0. A state with fewer than two unpaired electrons had our DFT code's light search for lower electronic states, and its standard one lowered none of 180 such states. In 139 defects, VASP's r²SCAN levels on the same structures differed by 0.02 eV on average (0.8% of the first layer's HSE06 gap). In 73 cases drawn at random, a wider search from another seed found a passivated form over 0.1 eV lower in r²SCAN for 21, by up to 3.44 eV (74% of its binding energy). In 69 cases, VASP's r²SCAN binding energy on the same structures differed by 0.03 eV on average (0.5%).", "notes": ["With the passivant: Other charges were tried only in r²SCAN, which gave none that HSE06 took up. This cell can't show a shallow level."], "conventions": "Edges, levels and orbitals count from each functional's own valence edge of orthorhombic Hf₀.₅Zr₀.₅O₂, where that layer comes nearest to the bare defect. A built-in field makes that edge vary with depth, which moves any energy that changes the charge. A binding energy is what it takes to remove the passivant, and a reaction energy is negative where passivation gives energy off. A solid element has its r²SCAN structure, a dense k-mesh, and no spin unless it's Cr, Mn, Fe, Co or Ni. A hybrid's energy for a metal is a doubtful zero, as the program often warned there of an unstable state, and its search lowered Co and Ni by 0.1 to 0.3 eV an atom. An energy at an edge or at mid-gap has the Fermi level there in orthorhombic Hf₀.₅Zr₀.₅O₂, and each defect in its lowest held charge. Atoms keep their numbers in the clean stack, added ones follow those, and z runs across the layers. Each near atom is at its periodic image nearest the defect, so a bond may cross the cell's edge. An IAO charge is an atom's charge in our DFT code's intrinsic atomic orbitals.", "band_edges_eV": {"HSE06": {"orthorhombic Hf₀.₅Zr₀.₅O₂": {"valence": 0.0, "conduction": 5.57}, "amorphous SiO₂": {"valence": -0.57, "conduction": 6.9}}, "HISS": {"orthorhombic Hf₀.₅Zr₀.₅O₂": {"valence": 0.0, "conduction": 6.44}, "amorphous SiO₂": {"valence": -0.62, "conduction": 7.92}}, "TASK": {"orthorhombic Hf₀.₅Zr₀.₅O₂": {"valence": 0.0, "conduction": 5.2}, "amorphous SiO₂": {"valence": -0.57, "conduction": 7.93}}, "r²SCAN": {"orthorhombic Hf₀.₅Zr₀.₅O₂": {"valence": 0.0, "conduction": 4.45}, "amorphous SiO₂": {"valence": -0.48, "conduction": 5.88}}, "G₀W₀ from HSE06, in the bulk crystal, on HSE06's scale, with no like correction to the defect's levels": {"known_error": "G₀W₀'s edges aren't shown to be better than the hybrids'. It has no vertex terms or vibrations, its gap of Si is 1.41 eV, or 26% over the 1.12 measured at room temperature, and a start from r²SCAN made seven crystals' gaps 6 to 15% narrower.", "orthorhombic Hf₀.₅Zr₀.₅O₂": {"valence": -0.77, "conduction": 5.62}}}, "reaction_energy_at_mid-gap_eV": {"exchanging atoms with double hcp La, hcp Zr and hcp Hf": {"HSE06": 0.59, "HISS": 1.04, "r²SCAN": 0.04}}, "effect on the gap of orthorhombic Hf₀.₅Zr₀.₅O₂": {"bare, it has a deep level in the gap; with the passivant, it is neutral across the gap": ["HSE06", "HISS", "r²SCAN"]}, "lowest_held_charges_as_the_Fermi_level_rises_through_that_gap": {"bare": {"HSE06": ["+2", "+1", "0"], "HISS": ["+2", "+1", "0"], "TASK": ["+2", "+1", "0"], "r²SCAN": ["+2", "+1", "0"]}, "passivated": {"HSE06": ["0"], "HISS": ["0"], "r²SCAN": ["0"]}}, "charge_transition_levels_eV": {"bare": {"+2/+1": {"HSE06": 4.43, "HISS": 5.05, "TASK": 3.89, "r²SCAN": 3.58}, "+1/0": {"HSE06": 4.88, "HISS": 5.59, "TASK": 4.46, "r²SCAN": 4.11}}, "passivated": "No deep level was found."}, "agreement_of_the_functionals": {"all_give_the_reaction_with_the_elements_one_sign": true, "all_give_one_effect_on_the_gap": true}, "bare_at_mid-gap_in_HSE06": [{"charge": "+2", "net_spin_moment_mu_B": 0, "atoms": [{"atom": "Zr45", "bonds_angstrom": {"O100": 2.037, "O117": 2.05, "O101": 2.075, "O127": 2.091, "O134": 2.133, "O225": 2.175}, "iao_charge": 1.62, "iao_charge_in_the_clean_stack": 1.57}, {"atom": "Hf49", "bonds_angstrom": {"O229": 1.975, "O132": 2.061, "O126": 2.062, "O115": 2.108, "O106": 2.314, "O250": 2.392, "O205": 2.593}, "iao_charge": 1.62, "iao_charge_in_the_clean_stack": 1.63}], "distances_across_the_defect_angstrom": {"Zr45–Hf49": 3.9}, "new_bonds_angstrom": {"Hf49–O106": 2.31, "Hf49–O250": 2.39}, "largest_move_of_a_host_atom_angstrom": {"within 5 Å": 0.93, "beyond": 0.3}, "localised_orbitals": [{"eV": 5.26, "spin": "both", "filling": 0.0, "share_on_the_near_atoms": 0.4, "largest_shares": {"Zr45": 0.26, "Zr44": 0.09, "Zr34": 0.05, "Zr33": 0.05}}, {"eV": 5.28, "spin": "both", "filling": 0.0, "share_on_the_near_atoms": 0.62, "largest_shares": {"Zr45": 0.41}}], "included_correction_for_periodic_images_eV": 0.14}], "passivated_in_HSE06": [{"charge": "0", "net_spin_moment_mu_B": 0, "atoms": [{"atom": "La262", "bonds_angstrom": {"O100": 2.312, "O134": 2.342, "O127": 2.406, "O117": 2.427, "O225": 2.589, "O229": 2.63, "O101": 2.726, "O126": 2.885, "O244": 3.032}, "iao_charge": 1.12}, {"atom": "La263", "bonds_angstrom": {"O229": 2.246, "O132": 2.265, "O115": 2.406, "O126": 2.421, "O205": 2.578, "O106": 2.631, "O250": 2.679}, "iao_charge": 1.12}, {"atom": "Hf46", "bonds_angstrom": {"O243": 1.967, "O117": 1.988, "O121": 2.05, "O225": 2.07, "O233": 2.115, "O103": 2.488}, "iao_charge": 1.57, "iao_charge_in_the_clean_stack": 1.56}, {"atom": "O98", "bonds_angstrom": {"Zr31": 2.077, "Hf37": 2.101, "Zr42": 2.221}, "bond_angles_degrees": [104.1, 127.9, 128.0], "iao_charge": -0.8, "iao_charge_in_the_clean_stack": -0.81}], "new_bonds_angstrom": {"O100–La262": 2.31, "O101–La262": 2.73, "O106–La263": 2.63, "O115–La263": 2.41, "O117–La262": 2.43, "O126–La262": 2.88, "O126–La263": 2.42, "O127–La262": 2.41, "O132–La263": 2.27, "O134–La262": 2.34, "O205–La263": 2.58, "O225–La262": 2.59, "O229–La262": 2.63, "O229–La263": 2.25, "O244–La262": 3.03, "O250–La263": 2.68}, "broken_bonds_angstrom": {"Hf46–O98": 2.85}, "largest_move_of_a_host_atom_angstrom": {"within 5 Å": 0.93, "beyond": 0.35}, "included_correction_for_periodic_images_eV": -0.01, "near_atoms_angstrom": {"La262": [-1.6, -0.14, -0.35], "O229": [0.02, 0.56, 1.6], "La263": [1.76, 0.74, 0.2], "O126": [0.14, 2.04, -1.04], "O196": [0.57, -2.32, 0.42], "O100": [-0.66, -0.08, -2.45], "O115": [1.92, -0.78, -1.67], "Si176": [-0.59, -0.04, 2.95], "O205": [2.68, -1.46, 1.19], "O225": [-2.5, 1.77, 1.15], "O127": [-2.01, -2.38, -1.13], "Si159": [0.16, -2.64, 2.04], "O244": [-2.16, -0.26, 2.63], "O117": [-2.62, 1.58, -1.72], "O134": [-3.71, -0.34, 0.66], "O250": [1.68, 3.34, 0.8], "Si177": [-3.34, 0.62, 1.91], "O106": [3.14, 1.62, -1.86], "O132": [3.55, 1.66, 1.24], "O101": [-3.74, -0.71, -1.94], "O233": [-1.5, 4.0, 0.53], "Hf46": [-3.1, 2.99, -0.41], "O103": [-1.35, 3.73, -2.02], "Si175": [3.06, 3.16, 1.68], "Zr31": [-4.06, 0.87, -3.22], "Zr42": [4.84, 2.19, -0.51], "O243": [-4.8, 2.37, 0.37], "O98": [-5.16, 2.36, -2.29], "O121": [-4.07, 4.68, -1.08], "Hf37": [-5.31, 4.39, -2.84]}}], "charges_tried_and_not_held_with_the_passivant": {"r²SCAN": {"−2": "an electron lay in the stack's own empty states, wholly or in part"}}, "run_times": ["r²SCAN relaxation in our DFT code, 18 runs (260 to 261 atoms): 148 to 1,005 s each on 16 vCPUs (AMD EPYC, Intel Xeon, Intel Xeon 6975P-C).", "search of the defect's forms with the learned potential PET-MAD, 4 runs (260 atoms): 165 to 438 s each on 16 vCPUs (AMD EPYC, Intel Xeon).", "r²SCAN single point with a search for lower states in our DFT code, 4 runs (260 to 261 atoms): 239 to 902 s each on 16 vCPUs (AMD EPYC, AMD EPYC 9R45, Intel Xeon 6975P-C).", "r²SCAN rough single points on the proposed forms in our DFT code, 5 runs (260 atoms): 70 to 656 s each on 16 vCPUs (AMD EPYC, AMD EPYC 9R45, Intel Xeon).", "relaxations with a learned potential, and not DFT, 8 runs (260 atoms): 5 to 14 s each on one shared H100.", "HSE06 relaxation in our DFT code, 3 runs (260 to 261 atoms): 552 to 1,174 s each on 16 vCPUs (AMD EPYC, AMD EPYC 9R45, Intel Xeon).", "HSE06 single point with a search for lower states in our DFT code (261 atoms): 51 s on one H200.", "HSE06 relaxation in our DFT code (260 atoms): 2,498 s on 32 vCPUs (Intel Xeon).", "HSE06 single point with a search for lower states in our DFT code, 3 runs (260 atoms): 995 to 3,060 s each on 32 vCPUs (AMD EPYC, Intel Xeon).", "HISS single point with a search for lower states in our DFT code, 3 runs (260 atoms): 1,537 to 2,808 s each on 32 vCPUs (Intel Xeon).", "HISS single point with a search for lower states in our DFT code, 2 runs (260 to 261 atoms): 73 to 76 s each on one H100.", "TASK single point with a search for lower states in our DFT code, 4 runs (260 to 261 atoms): 261 to 1,746 s each on 16 vCPUs (AMD EPYC, AMD EPYC 9755, Intel Xeon).", "r²SCAN single point with a search for lower states in our DFT code (260 atoms): 24 s on one H100.", "r²SCAN relaxation in our DFT code, 2 runs (260 to 261 atoms): 16 to 17 s each on one H100.", "HSE06 relaxation in our DFT code (260 atoms): 29 s on one H100.", "HSE06 single point with a search for lower states in our DFT code (260 atoms): 59 s on one H100."]}